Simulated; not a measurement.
{"formula": "GdMgCuAs2", "space_group": "P3m1", "property": "electric field gradients and quadrupole couplings", "method": {"name": "r²SCAN", "program": "dft", "known_error": "In our tests on 74 crystals, none a known magnet or with a U, 83 quadrupole couplings lay typically 10% from the measured ones, but small ones can be far off, and in four salts with nearly degenerate d orbitals Fe's Mössbauer splittings were mostly 1.6 to 3 times too large."}, "notes": ["The gradients are for atoms at rest. Vzz is the tensor's principal value of largest size. A coupling is the size of eQVzz/h, for the isotope's tabulated quadrupole moment Q (Stone, IAEA, INDC(NDS)-0833, 2021). A site's number counts its element's sites in the structure's order.", "Spin–orbit coupling is left out, which can move the gradients at and beside Gd. In our tests it moved some heavy elements' by next to nothing, and Bi's in Bi₂Se₃ by over half.", "The gradient at Gd is less sure than the known error says: in our tests on three metals, Gd's was 0.4 to 1.6 times the measured one.", "The gradients are those of the magnetic state, whose order, uneven filling of the orbitals or slight distortion can give a site a gradient or an asymmetry that the structure's symmetry forbids. Where it makes a site's atoms differ, the largest is given. An NQR line leaves out the hyperfine field of that order, which would split it.", "The remaining notes are on the crystal's structure and ground state.", "r²SCAN can choose the wrong magnetic order, or give one to a crystal that really has none."], "caution": "The crystal's structure or ground state is in some doubt; see the notes after the results.", "structure": {"cell": {"a": 4.174, "c": 6.907}, "sites": [["Gd", "1a", 0, 0, 0], ["Mg", "1b", "1/3", "2/3", 0.4006], ["Cu", "1c", "2/3", "1/3", 0.6673], ["As", "1b", "1/3", "2/3", 0.7696], ["As", "1c", "2/3", "1/3", 0.2617]], "relaxed_in": "r²SCAN", "starting_structure": "a calculated one, made by putting other elements into a structure from the Materials Project or the Crystallography Open Database and relaxing it with the learned potential PET-OMat"}, "values": {"sites": {"Gd": {"Vzz_1e21_V_per_m2": 0.91, "asymmetry": 0.09, "isotope": "155Gd", "quadrupole_coupling_size_MHz": 27.8, "highest_NQR_line_MHz": 13.9}, "Mg": {"Vzz_1e21_V_per_m2": -0.39, "asymmetry": 0.0, "isotope": "25Mg", "quadrupole_coupling_size_MHz": 1.87, "highest_NQR_line_MHz": 0.562}, "Cu": {"Vzz_1e21_V_per_m2": 2.55, "asymmetry": 0.0, "Vzz_axis": "along c (towards a neighbouring As)", "isotope": "63Cu", "quadrupole_coupling_size_MHz": 13.5, "highest_NQR_line_MHz": 6.77}, "As1": {"Vzz_1e21_V_per_m2": -3.77, "asymmetry": 0.0, "isotope": "75As", "quadrupole_coupling_size_MHz": 28.4, "highest_NQR_line_MHz": 14.2}, "As2": {"Vzz_1e21_V_per_m2": 5.39, "asymmetry": 0.0, "isotope": "75As", "quadrupole_coupling_size_MHz": 40.6, "highest_NQR_line_MHz": 20.3}}}, "ground_state": {"method": "r²SCAN", "program": "dft", "energy_above_hull_meV_per_atom": 10, "magnetic_order": "antiferromagnetic", "kind_of_order_is_decided_in_this_method": false}, "notes_on_the_results": {"notes": ["By Löwdin's projections, Cu's d orbitals hold 9.80 electrons, and dxy + dx²−y² − (dxz + dyz)/2 − dz² is −0.01, with z along the axis of Vzz. These counts move charge from anions to cations, so they compare only between sites with like neighbours, and to about 0.03 electron. A positive imbalance makes Vzz more positive, but uneven p orbitals, which aren't counted, often outweigh it.", "The remaining notes are on the crystal's structure and ground state.", "The magnetic order is undecided, since the lowest states are too close to rank with confidence.", "The gap depends on the order: in r²SCAN and on the same k-points, another state, with a net moment of 7.0 μB per formula unit, has a gap that is 0.29 eV narrower.", "At its size, the gap in r²SCAN is typically 20 to 40% too narrow, by our tests, and can be under half the real one."]}, "run_times": {"this_property": ["r²SCAN single point with electric field gradients (10 atoms, 288 k-points, spin-polarised): 22 s on 16 vCPUs (AMD EPYC).", "r²SCAN single point (10 atoms, 288 k-points, spin-polarised): 66 s on 16 vCPUs (Intel Xeon).", "Together these used 23 vCPU-minutes."]}}